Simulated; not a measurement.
{"formula": "ZnMnGa4S8", "space_group": "C2", "property": "piezoelectric response", "method": {"name": "r²SCAN, from the Berry phases and stresses of strained cells, the Born charges and the vibrations at Γ, at 0 K, with those charges from Berry phases, and with the electronic permittivity in HSE06, in its magnetic order and averaged over that order's domains", "program": "dft", "known_error": "In our tests of r²SCAN on three crystals like wurtzite, d₃₃ was 2 to 20% from the measured one, and a soft crystal's coefficients, or those whose electrons' and atoms' parts largely cancel, can be much further off; none of those tests was on a magnet."}, "notes": ["The coefficients are the independent ones of one structural domain, in Voigt's notation, with x along a and y in the plane of a and b. e is for a held strain, and d for a free crystal. Both change sign in the inverted crystal.", "The remaining notes are on the crystal's structure and ground state.", "r²SCAN can choose the wrong magnetic order, or give one to a crystal that really has none."], "caution": "Some of these results are doubtful; see the notes after them.", "structure": {"cell": {"a": 7.604, "b": 10.358, "c": 7.605, "beta": 90.03}, "sites": [["Zn", "2a", 0, 0, 0], ["Mn", "2b", 0, 0.4992, 0.5], ["Ga", "2a", 0, 0.4989, 0], ["Ga", "2b", 0, 1.0004, 0.5], ["Ga", "4c", 0.2493, 0.2497, 0.7534], ["S", "4c", 0.001, 0.8708, 0.7453], ["S", "4c", 0.0039, 0.3673, 0.2401], ["S", "4c", 0.241, 0.1322, 0.4994], ["S", "4c", 0.2445, 0.6283, 0.9959]], "relaxed_in": "r²SCAN", "starting_structure": "a guess, made by putting other elements into another crystal's structure, and relaxing or resizing it with learned potentials"}, "values": {"largest_longitudinal_e_C_per_m2": 0.14, "largest_longitudinal_d_pC_per_N": 1.8, "largest_shear_d_pC_per_N": 4.5, "size_of_hydrostatic_d_pC_per_N": 0.0, "largest_longitudinal_g_mV_m_per_N": 24.7, "largest_thickness_coupling_k2_percent": 0.3, "largest_shear_thickness_coupling_k2_percent": 0.6, "largest_clamped_film_e31f_C_per_m2": 0.16, "largest_harvesting_figure_GPa": 0.34, "e_C_per_m2": {"e14": 0.01, "e16": 0.1, "e21": 0.16, "e22": 0.0, "e23": -0.16, "e25": -0.02, "e34": -0.1, "e36": 0.01}, "d_pC_per_N": {"d14": 0.2, "d16": 2.5, "d21": 2.2, "d22": 0.0, "d23": -2.2, "d25": -1.3, "d34": -2.5, "d36": 0.2}, "elastic_constants_GPa": {"C11": 87.4, "C12": 38.8, "C13": 13.4, "C22": 74.9, "C23": 38.9, "C33": 87.5, "C44": 40.3, "C55": 17.9, "C66": 40.6, "C15": 1.7, "C25": 0.1, "C35": -1.7, "C46": 0.0}}, "ground_state": {"method": "r²SCAN", "program": "dft", "energy_above_hull_meV_per_atom": 1, "magnetic_order": "antiferromagnetic"}, "notes_on_the_results": {"notes": ["Those differ slightly, which adds to the error of any difference between the runs, and can by itself fail a check.", "Perturbation theory here doesn't take r²SCAN with spin, so the electronic permittivity, on which k² and g rest in part, is HSE06's. The field's k-mesh was a little too coarse. So HSE06's response is corrected by half of the change that PBEsol+U shows from that mesh to a converged one, since HSE06's electronic permittivity changed by about that share in our tests. Uncorrected, the mean electronic permittivity is 5.14. In our tests HSE06's electronic permittivity was 5% below the measured one in MnO, and 7 to 25% below PBEsol+U's in four oxides.", "The longitudinal e is largest in size along (x, y, z) = (0.00, 0.58, 0.82), at −0.14 C/m². Of that, +0.66 comes from the electrons with the atoms held, and −0.80 from the atoms' shifts.", "A plate's most nearly longitudinal thickness vibration has a coupling k² of up to 0.3%, with the plate's normal along (x, y, z) = (0.00, 0.56, 0.83). Along it, the static permittivity with the cell held is 8.2, and the stiffness against stretching is 100 GPa. A shear thickness vibration's k² is up to 0.6%, with the normal along (x, y, z) = (0.52, 0.69, 0.50). Its motion is along (x, y, z) = (0.71, −0.04, −0.71), with an e of 0.13 C/m² in size and a stiffness at zero field of 38.6 GPa. The static permittivity along that normal is 8.3.", "In a film that its substrate holds in the plane, the transverse coefficient e₃₁,f, which is the charge on its faces for a stretch in the plane, is up to 0.16 C/m² in size, with the film's normal along b. With that normal, e₃₁,f is −0.16 C/m² for a stretch along (x, y, z) = (0.05, 0.00, 1.00), against +0.16 for one across that. Of the −0.16, +0.58 comes from the electrons with the atoms held, and −0.74 from the atoms' shifts, to which the vibration at 337 cm⁻¹ (81% S and 16% Ga, by kinetic energy) gives −0.45. The harvesting figure e₃₁,f²/ε is up to 0.34 GPa, with the normal along b, where the film's relative permittivity is 8.6.", "In size, the largest longitudinal d is 1.8 pC/N, along (x, y, z) = (0.04, 0.58, 0.82). The largest voltage coefficient g of a plate with electrodes on its faces, which is d over the free crystal's permittivity, both along its normal, is 24.7 mV m/N, along (x, y, z) = (0.04, 0.57, 0.82). The largest shear coefficient of any cut is 4.5 pC/N in size, with the field along b, and the shear in the plane normal to the field. The hydrostatic coefficient, which is the polarisation that an equal pressure on all sides gives, is 0.0 pC/N in size. For a field along the polar axis, in whichever sense gives the larger result, the least of the three principal strain coefficients is −2.3 pC/N.", "The electrons' and the atoms' parts largely cancel, so e and the figures that follow from it are rough.", "For comparison, the crystal was relaxed again and calculated wholly in PBEsol, with a U of 3.9 eV on Mn. Its volume there is 2.0% smaller. Its gap on the k-mesh is then 2.31 eV. That gives a largest longitudinal e of 0.16 C/m² and d of 2.3 pC/N. That relaxation, and any run in PBEsol with phonons or Berry phases, count in this record's times, but not in its values.", "The remaining notes are on the crystal's structure and ground state.", "Without a U, the gap in r²SCAN of a compound with moments on an open d shell can be several times too narrow."]}, "run_times": {"this_property": ["r²SCAN finite-difference Γ-point phonons with their ground state (28 atoms, 36 k-points, spin-polarised): 31 min on 16 vCPUs (Intel Xeon).", "r²SCAN single point with Berry-phase polarisation, 98 runs (28 atoms, spin-polarised): from 24 s to 1.7 min (both of those: 45 k-points) on 16 vCPUs, summing to 98 min.", "HSE06 single point (28 atoms, 12 k-points, spin-polarised): 52 s on 16 vCPUs (AMD EPYC).", "HSE06 DFPT permittivity and Born charges with their ground state (28 atoms, 12 k-points, spin-polarised): 34 min on 32 vCPUs (AMD EPYC).", "PBEsol+U single point, 3 runs (28 atoms, spin-polarised): from 22 s (20 k-points) to 80 s (72 k-points) on 16 vCPUs (Intel Xeon), summing to 2.8 min.", "PBEsol+U single point with band energies, 4 runs (28 atoms, spin-polarised): from 62 s (84 k-points, bands at 7 k-points) to 3.2 min (72 k-points, bands at 84 k-points) on 16 vCPUs (Intel Xeon), summing to 7.4 min.", "PBEsol+U DFPT permittivity and Born charges with their ground state (28 atoms, 12 k-points, spin-polarised): 4.1 min on 16 vCPUs (Intel Xeon).", "PBEsol+U DFPT permittivity and Born charges with their ground state (28 atoms, 36 k-points, further k-points of its own for the field's response, spin-polarised): 12 min on 16 vCPUs (Intel Xeon).", "PBEsol+U relaxation (28 atoms, 20 k-points, spin-polarised, 5 steps): 39 s on 16 vCPUs (Intel Xeon).", "PBEsol+U DFPT Γ-point phonons, permittivity and Born charges with their ground state (28 atoms, 36 k-points, further k-points of its own for the field's response, spin-polarised): 10 min on 16 vCPUs (Intel Xeon).", "PBEsol+U single point with Berry-phase polarisation, 13 runs (28 atoms, 36 k-points, spin-polarised): 23 to 79 s each on 16 vCPUs (Intel Xeon), summing to 7.3 min.", "Together these used 65 vCPU-hours."]}}